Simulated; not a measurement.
{"series": "Wet etching by HCl, with 3 further water molecules: MF₃–OM(OH)₃", "what_changes": "the element M", "about": "These values are gathered from the members' own records, and the series may have further members that aren't given here. A pair of members is compared in the methods that have both. The methods disagree on it if two put it in opposite orders, each by more than any stated margin, and it's otherwise too close to tell if one is within that margin. Signs are counted likewise. A percentage is null where the mean size is within the margin. Agreement between methods doesn't show that they're right.", "quantities": [{"quantity": "the free-energy barrier at 25 °C, in kJ/mol, as the largest rise from the separate reactants, their complex or an intermediate", "methods_and_checks": ["Each cluster is a free molecule, whose name gives the bond that breaks after a dash, or as atoms 1 and 2 of its SMILES, and one step's rate isn't a film's etch rate. The functionals' values are def2-TZVPD single points by PySCF 2.15.1, in SMD water unless another continuum is named, on B3LYP-D4's structures, which a learned potential proposed, and with B3LYP-D4's vibrations. Any CCSD(T) is Psi4 1.11's DLPNO, with MP2's correction to the basis limit and ωB97M-V's solvation. The separate reactants are the cluster alone, and the etchant with its waters, each at 1 mol/L but for water, which is pure. Every method's barrier is along the path whose top is the lowest found by ωB97M-V, though it may start from a minimum beside that path, and every method's highest free energy is on that same path, which needn't be the lowest by the other methods. These calculations missed their check against measurements. ωB97M-V's barriers are 13 kJ/mol (17%) off on average for molecules in water, and order 49 of 53 clearly different pairs rightly, but its differences are about as far off as the measured ones are large. Against films' etch rates it's 27 kJ/mol (30%) off for Si, Ge and their compounds, and 44 (54%) too low for metals' oxides. It orders only 24 of 35 clear pairs of films rightly, and wrongly makes nitride faster than silica in dilute HF, and Ge slower than Si in H₂O₂.", "The etchant's parts start together, and the cost of bringing them together from a dilute bath is left out.", {"for": ["SnF₃–OSn(OH)₃", "TiF₃–OTi(OH)₃", "ZrF₃–OZr(OH)₃", "HfF₃–OHf(OH)₃"], "about": "A metal starts with at most four neighbours here, fewer than it has in many solids, and so may react far more easily than its film. Its levels include its uptake of water, which is taken to be fast, so they aren't like for like with a nonmetal's. It can take up only the case's own few waters, which it shares with any second metal, so it may still have too few."}], "members": [{"member": "SiF₃–OSi(OH)₃", "note": "Associative. Its zero leaves out the coming together of Cl⁻ and H₃O⁺ from a dilute bath, whose free energy is +22 kJ/mol by ωB97M-V at 1 mol/L, from three waters round each.", "ωB97M-V": 71.5, "PBE0-D3(BJ)": 78.3, "r²SCAN-D4": 74.9, "LC-ωPBE-D3(BJ)": 74.0, "ωB97M-V in C-PCM": 78.6}, {"member": "GeF₃–OGe(OH)₃", "note": "Associative. Its zero leaves out the coming together of Cl⁻ and H₃O⁺ from a dilute bath, whose free energy is +22 kJ/mol by ωB97M-V at 1 mol/L, from three waters round each.", "ωB97M-V": 24.8, "PBE0-D3(BJ)": 22.9, "r²SCAN-D4": 22.0, "LC-ωPBE-D3(BJ)": 23.1, "ωB97M-V in C-PCM": 29.1}, {"member": "SnF₃–OSn(OH)₃", "note": "Binding first. Its zero leaves out the coming together of Cl⁻ and H₃O⁺ from a dilute bath, whose free energy is +22 kJ/mol by ωB97M-V at 1 mol/L, from three waters round each.", "ωB97M-V": 67.1, "PBE0-D3(BJ)": 63.6, "r²SCAN-D4": 67.9, "LC-ωPBE-D3(BJ)": 68.6, "ωB97M-V in C-PCM": 73.2}, {"member": "TiF₃–OTi(OH)₃", "note": "Binding first. Its zero leaves out the coming together of Cl⁻ and H₃O⁺ from a dilute bath, whose free energy is +22 kJ/mol by ωB97M-V at 1 mol/L, from three waters round each. Its record lists a doubt.", "ωB97M-V": 62.8, "PBE0-D3(BJ)": 58.0, "r²SCAN-D4": 57.5, "LC-ωPBE-D3(BJ)": 62.1, "ωB97M-V in C-PCM": 64.8}, {"member": "ZrF₃–OZr(OH)₃", "note": "Binding first. Its zero leaves out the coming together of Cl⁻ and H₃O⁺ from a dilute bath, whose free energy is +22 kJ/mol by ωB97M-V at 1 mol/L, from three waters round each.", "ωB97M-V": 60.8, "PBE0-D3(BJ)": 54.4, "r²SCAN-D4": 57.5, "LC-ωPBE-D3(BJ)": 57.7, "ωB97M-V in C-PCM": 82.8}, {"member": "HfF₃–OHf(OH)₃", "note": "Binding first. Its zero leaves out the coming together of Cl⁻ and H₃O⁺ from a dilute bath, whose free energy is +22 kJ/mol by ωB97M-V at 1 mol/L, from three waters round each.", "ωB97M-V": 65.8, "PBE0-D3(BJ)": 58.4, "r²SCAN-D4": 60.1, "LC-ωPBE-D3(BJ)": 66.4, "ωB97M-V in C-PCM": 72.5}], "agreement": {"margin": 4.0, "all methods": {"on_each_member's_sign": {"agree": 6, "disagree": 0}, "on_each_pair's_order": {"agree": 9, "disagree": 4, "too_close_to_tell": 2}}, "PBE0-D3(BJ) against ωB97M-V": {"on_each_member's_sign": {"agree": 6, "disagree": 0}, "on_each_pair's_order": {"agree": 11, "disagree": 0, "too_close_to_tell": 4}, "mean_difference": -2.87, "mean_absolute_difference_as_percent_of_the_mean_size": 8.7, "mean_absolute_difference_in_changes_between_members_as_percent_of_their_mean_size": 33.6}, "r²SCAN-D4 against ωB97M-V": {"on_each_member's_sign": {"agree": 6, "disagree": 0}, "on_each_pair's_order": {"agree": 11, "disagree": 0, "too_close_to_tell": 4}, "mean_difference": -2.15, "mean_absolute_difference_as_percent_of_the_mean_size": 6.0, "mean_absolute_difference_in_changes_between_members_as_percent_of_their_mean_size": 25.2}, "LC-ωPBE-D3(BJ) against ωB97M-V": {"on_each_member's_sign": {"agree": 6, "disagree": 0}, "on_each_pair's_order": {"agree": 12, "disagree": 0, "too_close_to_tell": 3}, "mean_difference": -0.15, "mean_absolute_difference_as_percent_of_the_mean_size": 2.9, "mean_absolute_difference_in_changes_between_members_as_percent_of_their_mean_size": 15.2}, "ωB97M-V in C-PCM against ωB97M-V": {"on_each_member's_sign": {"agree": 6, "disagree": 0}, "on_each_pair's_order": {"agree": 9, "disagree": 3, "too_close_to_tell": 3}, "mean_difference": 8.03, "mean_absolute_difference_as_percent_of_the_mean_size": 13.7, "mean_absolute_difference_in_changes_between_members_as_percent_of_their_mean_size": 42.7}}}, {"quantity": "the path's highest free energy above the separate reactants at 25 °C, in kJ/mol", "methods_and_checks": ["Each cluster is a free molecule, whose name gives the bond that breaks after a dash, or as atoms 1 and 2 of its SMILES, and one step's rate isn't a film's etch rate. The functionals' values are def2-TZVPD single points by PySCF 2.15.1, in SMD water unless another continuum is named, on B3LYP-D4's structures, which a learned potential proposed, and with B3LYP-D4's vibrations. Any CCSD(T) is Psi4 1.11's DLPNO, with MP2's correction to the basis limit and ωB97M-V's solvation. The separate reactants are the cluster alone, and the etchant with its waters, each at 1 mol/L but for water, which is pure. Every method's barrier is along the path whose top is the lowest found by ωB97M-V, though it may start from a minimum beside that path, and every method's highest free energy is on that same path, which needn't be the lowest by the other methods. These calculations missed their check against measurements. ωB97M-V's barriers are 13 kJ/mol (17%) off on average for molecules in water, and order 49 of 53 clearly different pairs rightly, but its differences are about as far off as the measured ones are large. Against films' etch rates it's 27 kJ/mol (30%) off for Si, Ge and their compounds, and 44 (54%) too low for metals' oxides. It orders only 24 of 35 clear pairs of films rightly, and wrongly makes nitride faster than silica in dilute HF, and Ge slower than Si in H₂O₂.", "The etchant's parts start together, and the cost of bringing them together from a dilute bath is left out.", {"for": ["SnF₃–OSn(OH)₃", "TiF₃–OTi(OH)₃", "ZrF₃–OZr(OH)₃", "HfF₃–OHf(OH)₃"], "about": "A metal starts with at most four neighbours here, fewer than it has in many solids, and so may react far more easily than its film. Its levels include its uptake of water, which is taken to be fast, so they aren't like for like with a nonmetal's. It can take up only the case's own few waters, which it shares with any second metal, so it may still have too few."}], "members": [{"member": "SiF₃–OSi(OH)₃", "ωB97M-V": 71.5, "PBE0-D3(BJ)": 78.3, "r²SCAN-D4": 74.9, "LC-ωPBE-D3(BJ)": 74.0, "ωB97M-V in C-PCM": 78.6}, {"member": "GeF₃–OGe(OH)₃", "ωB97M-V": 13.8, "PBE0-D3(BJ)": 10.6, "r²SCAN-D4": 9.7, "LC-ωPBE-D3(BJ)": 14.7, "ωB97M-V in C-PCM": 19.2}, {"member": "SnF₃–OSn(OH)₃", "ωB97M-V": -110.3, "PBE0-D3(BJ)": -89.2, "r²SCAN-D4": -111.5, "LC-ωPBE-D3(BJ)": -101.7, "ωB97M-V in C-PCM": -116.5}, {"member": "TiF₃–OTi(OH)₃", "ωB97M-V": -3.7, "PBE0-D3(BJ)": 20.5, "r²SCAN-D4": 0.3, "LC-ωPBE-D3(BJ)": 11.5, "ωB97M-V in C-PCM": -13.5}, {"member": "ZrF₃–OZr(OH)₃", "ωB97M-V": -80.6, "PBE0-D3(BJ)": -50.5, "r²SCAN-D4": -66.7, "LC-ωPBE-D3(BJ)": -71.9, "ωB97M-V in C-PCM": -107.8}, {"member": "HfF₃–OHf(OH)₃", "ωB97M-V": -96.1, "PBE0-D3(BJ)": -65.7, "r²SCAN-D4": -81.6, "LC-ωPBE-D3(BJ)": -88.1, "ωB97M-V in C-PCM": -124.3}], "agreement": {"margin": 4.0, "all methods": {"on_each_member's_sign": {"agree": 5, "disagree": 1}, "on_each_pair's_order": {"agree": 13, "disagree": 2}}, "PBE0-D3(BJ) against ωB97M-V": {"on_each_member's_sign": {"agree": 5, "disagree": 0, "too_close_to_tell": 1}, "on_each_pair's_order": {"agree": 14, "disagree": 1}, "mean_difference": 18.2, "mean_absolute_difference_as_percent_of_the_mean_size": 30.8, "mean_absolute_difference_in_changes_between_members_as_percent_of_their_mean_size": 18.3}, "r²SCAN-D4 against ωB97M-V": {"on_each_member's_sign": {"agree": 5, "disagree": 0, "too_close_to_tell": 1}, "on_each_pair's_order": {"agree": 15, "disagree": 0}, "mean_difference": 5.08, "mean_absolute_difference_as_percent_of_the_mean_size": 10.9, "mean_absolute_difference_in_changes_between_members_as_percent_of_their_mean_size": 10.6}, "LC-ωPBE-D3(BJ) against ωB97M-V": {"on_each_member's_sign": {"agree": 5, "disagree": 0, "too_close_to_tell": 1}, "on_each_pair's_order": {"agree": 14, "disagree": 0, "too_close_to_tell": 1}, "mean_difference": 7.32, "mean_absolute_difference_as_percent_of_the_mean_size": 11.7, "mean_absolute_difference_in_changes_between_members_as_percent_of_their_mean_size": 6.9}, "ωB97M-V in C-PCM against ωB97M-V": {"on_each_member's_sign": {"agree": 5, "disagree": 0, "too_close_to_tell": 1}, "on_each_pair's_order": {"agree": 14, "disagree": 1}, "mean_difference": -9.82, "mean_absolute_difference_as_percent_of_the_mean_size": 22.3, "mean_absolute_difference_in_changes_between_members_as_percent_of_their_mean_size": 21.1}}}, {"quantity": "the free energy of the whole reaction with the neutral reagent, between separate molecules with no explicit water at 25 °C, in kJ/mol", "methods_and_checks": ["Each cluster is a free molecule, whose name gives the bond that breaks after a dash, or as atoms 1 and 2 of its SMILES, and one step's rate isn't a film's etch rate. The functionals' values are def2-TZVPD single points by PySCF 2.15.1, in SMD water unless another continuum is named, on B3LYP-D4's structures, which a learned potential proposed, and with B3LYP-D4's vibrations. Any CCSD(T) is Psi4 1.11's DLPNO, with MP2's correction to the basis limit and ωB97M-V's solvation. The separate reactants are the cluster alone, and the etchant with its waters, each at 1 mol/L but for water, which is pure.", "Against eight measured equilibria, ωB97M-V's net reactions are 28 kJ/mol (109%) too favourable for the four in which HF replaces a borate's OH, and 6 (47%) off on average for the rest."], "members": [{"member": "SiF₃–OSi(OH)₃", "ωB97M-V": 31.0, "PBE0-D3(BJ)": 27.8, "r²SCAN-D4": 30.8, "LC-ωPBE-D3(BJ)": 31.6, "CCSD(T)": 33.9, "ωB97M-V in C-PCM": 37.7}, {"member": "GeF₃–OGe(OH)₃", "ωB97M-V": -21.3, "PBE0-D3(BJ)": -25.4, "r²SCAN-D4": -22.2, "LC-ωPBE-D3(BJ)": -19.0, "CCSD(T)": -19.0, "ωB97M-V in C-PCM": -17.4}, {"member": "SnF₃–OSn(OH)₃", "ωB97M-V": -48.9, "PBE0-D3(BJ)": -52.7, "r²SCAN-D4": -48.9, "LC-ωPBE-D3(BJ)": -45.0, "CCSD(T)": -45.0, "ωB97M-V in C-PCM": -47.5}, {"member": "TiF₃–OTi(OH)₃", "ωB97M-V": 15.8, "PBE0-D3(BJ)": 12.9, "r²SCAN-D4": 10.8, "LC-ωPBE-D3(BJ)": 20.9, "CCSD(T)": 20.5, "ωB97M-V in C-PCM": 19.0}, {"member": "ZrF₃–OZr(OH)₃", "ωB97M-V": -3.2, "PBE0-D3(BJ)": -5.3, "r²SCAN-D4": -5.5, "LC-ωPBE-D3(BJ)": -0.1, "CCSD(T)": -0.1, "ωB97M-V in C-PCM": 0.4}, {"member": "HfF₃–OHf(OH)₃", "ωB97M-V": -3.2, "PBE0-D3(BJ)": -5.7, "r²SCAN-D4": -5.3, "LC-ωPBE-D3(BJ)": -1.1, "CCSD(T)": 2.7, "ωB97M-V in C-PCM": 1.7}], "agreement": {"margin": 4.0, "all methods": {"on_each_member's_sign": {"agree": 4, "disagree": 0, "too_close_to_tell": 2}, "on_each_pair's_order": {"agree": 14, "disagree": 0, "too_close_to_tell": 1}}, "PBE0-D3(BJ) against ωB97M-V": {"on_each_member's_sign": {"agree": 4, "disagree": 0, "too_close_to_tell": 2}, "on_each_pair's_order": {"agree": 14, "disagree": 0, "too_close_to_tell": 1}, "mean_difference": -3.1, "mean_absolute_difference_as_percent_of_the_mean_size": 15.1, "mean_absolute_difference_in_changes_between_members_as_percent_of_their_mean_size": 2.8}, "r²SCAN-D4 against ωB97M-V": {"on_each_member's_sign": {"agree": 4, "disagree": 0, "too_close_to_tell": 2}, "on_each_pair's_order": {"agree": 14, "disagree": 0, "too_close_to_tell": 1}, "mean_difference": -1.75, "mean_absolute_difference_as_percent_of_the_mean_size": 8.5, "mean_absolute_difference_in_changes_between_members_as_percent_of_their_mean_size": 6.4}, "LC-ωPBE-D3(BJ) against ωB97M-V": {"on_each_member's_sign": {"agree": 4, "disagree": 0, "too_close_to_tell": 2}, "on_each_pair's_order": {"agree": 14, "disagree": 0, "too_close_to_tell": 1}, "mean_difference": 2.85, "mean_absolute_difference_as_percent_of_the_mean_size": 13.9, "mean_absolute_difference_in_changes_between_members_as_percent_of_their_mean_size": 5.6}, "CCSD(T) against ωB97M-V": {"on_each_member's_sign": {"agree": 4, "disagree": 0, "too_close_to_tell": 2}, "on_each_pair's_order": {"agree": 14, "disagree": 0, "too_close_to_tell": 1}, "mean_difference": 3.8, "mean_absolute_difference_as_percent_of_the_mean_size": 18.5, "mean_absolute_difference_in_changes_between_members_as_percent_of_their_mean_size": 4.7}, "ωB97M-V in C-PCM against ωB97M-V": {"on_each_member's_sign": {"agree": 4, "disagree": 0, "too_close_to_tell": 2}, "on_each_pair's_order": {"agree": 14, "disagree": 0, "too_close_to_tell": 1}, "mean_difference": 3.95, "mean_absolute_difference_as_percent_of_the_mean_size": 19.2, "mean_absolute_difference_in_changes_between_members_as_percent_of_their_mean_size": 6.2}}}]}